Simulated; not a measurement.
{"compound": "Ag3(C5H4F3N2)3", "formula": "C15H12Ag3F9N6", "g_per_mol": 770.9, "ligands_with_charges_guessed_from_their_bond_lengths": {"C5H4F3N2": "Cc1cc(C(F)(F)F)n[n-]1, bound by 2 N to 2 metal atoms"}, "crystal": "The start is a measured structure (at 100 K, H. V. Rasika Dias et al., 2007, doi:10.1021/ic062374k; COD 4307867). Some of its sites were disordered, and only one of each was kept. As it's used here, it's in P-1 and is made of molecules, with 2 C15H12Ag3F9N6 in a primitive cell.", "method": "Plane-wave PAW DFT in VASP 6.6.1, at 520 eV, without spin–orbit coupling. rev-vdW-DF2 relaxed the crystal, with its cell and in its starting symmetry unless a mode at Γ proved clearly unstable, and the free molecule. r²SCAN-D4, r²SCAN+rVV10 and, in all but the dearest crystals, PBE0-D4 are single points on those structures. The compound is taken to stay this crystal and to evaporate whole: melting, other crystal forms, the loss of a ligand and decomposition weren't calculated, so a value doesn't show that it can be sublimed. Each molecule is in a cube that keeps it over 9 Å from its images, with a dipole correction. The crystal's k-mesh is 2×2×2 for its energies, in a primitive cell of 8.1×11.2×12.4 Å. PBE0's exact exchange is cut off at 7 Å in both phases. No other size of molecule was tried in the vapour. Every method shares rev-vdW-DF2's harmonic vibrations. The crystal has no thermal expansion or disorder, which overstates the entropy of sublimation and the pressure. The gas is ideal, with one conformer and any mirror image. Above its melting point the real pressure is the liquid's, which is lower. The vibrations come from finite differences, of 0.007 Å in the gas and 0.007 Å in the crystal, in a cell of 180 atoms at one k-point, with Phonopy and no dipole–dipole correction. Imaginary modes count as real, and none as under 8 cm⁻¹. By our own approximation, each group that can turn has a weak further spring, so that its entropy tends to a free rotor's and doesn't grow without limit.", "known_errors": ["In a check against measurements, rev-vdW-DF2 met our marks for enthalpies and temperatures, but missed our mark for changes between like compounds. They're mostly halides, carbonyls, cyclopentadienyls and β-diketonates, with no amide or alkoxide. Some vibrations, single points and gases' shapes were redone after its first scores.", "On 69 measured crystals the enthalpy's mean error was 13% in rev-vdW-DF2, 13% in r²SCAN-D4, 19% in r²SCAN+rVV10 and 11% in PBE0-D4, with biases of +8%, +3%, +17% and +3%. Part of that is the measurements', as two of one compound differ by 13% on average, in the 39 that have several. In rev-vdW-DF2 the change between 92 like pairs was off by 14 kJ/mol (81% of its mean size), with the right sign in 40 of the 53 changes of 10 kJ/mol or more.", "On 29, the kelvins at which a measured pressure is reached were off by 8%, 12%, 8% and 12%, in that order of methods, and the pressures by a mean 1.0, 1.6, 1.0 and 1.7 powers of ten. For the 16 metal-organics, hypothetical packings included, log10 of the calculated pressure over the measured one averaged +1.2, +1.9, +0.1 and +2.4, and 9 M(acac)3's entropies of sublimation were 12 to 20% too high, which r²SCAN+rVV10's high enthalpies offset.", "Hypothetical packings were off by 24% in 25 enthalpies and 15% in 6 temperatures, in rev-vdW-DF2. The worst temperature, ZrBr4's, was off by -44%.", "A second DFT program, our DFT code, repeated 44 early crystals' static energies on the same structures. It differed by a mean 1.5% in r²SCAN+rVV10, but was always lower in rev-vdW-DF2: by 4 to 7% for compounds with carbon, and by up to 18% for halides.", "In small crystals, 680 eV (six tested) or finer grids (five) moved the static energies by 0.6% at most. Another 3 Å on the least vacuum and the mesh's least repeat (eleven) moved them by up to 0.3%, or 2% in SbI3. A larger cell for the vibrations moved six crystals' entropies by up to 1.6%, and their lowest optical modes by up to 7%, but in 39 whose first cell had forces of over 0.04 eV/Å it moved the entropy by up to 6%, and in 17 of those a low mode by 10 to 58%. ", "For a random 30 early molecules of over 35 atoms, a longer search of the gas's shapes, from another seed, gained at most 0.6 kJ/mol (0.3% of the static energy). "], "spin": {"net_unpaired_electrons": "0", "about": "No other spin of the crystal's own molecule was calculated. The monomer's spin was chosen separately."}, "sublimation": [{"change": "Ag3(C5H4F3N2)3, crystal → Ag3(C5H4F3N2)3, gas", "static_energy_kJ_per_mol": {"rev-vdW-DF2": 180.8, "r²SCAN-D4": 195.8, "r²SCAN+rVV10": 225.0, "PBE0-D4": 178.1, "range": "46.9 kJ/mol, 24% of their mean size"}, "enthalpy_at_298_K_kJ_per_mol": {"rev-vdW-DF2": 173.8, "r²SCAN-D4": 188.8, "r²SCAN+rVV10": 218.0, "PBE0-D4": 171.1, "range": "46.9 kJ/mol, 25% of their mean size"}, "entropy_at_298_K_and_1_bar_J_per_mol_K": 316, "zero_point_change_kJ_per_mol": -5.6}, {"change": "1/3 Ag3(C5H4F3N2)3, crystal → AgC5F3H4N2 (the monomer), gas", "static_energy_kJ_per_mol": {"rev-vdW-DF2": 274.0, "r²SCAN-D4": 289.0, "r²SCAN+rVV10": 301.8, "PBE0-D4": 270.0, "range": "31.8 kJ/mol, 11% of their mean size"}, "enthalpy_at_298_K_kJ_per_mol": {"rev-vdW-DF2": 265.7, "r²SCAN-D4": 280.7, "r²SCAN+rVV10": 293.4, "PBE0-D4": 261.6, "range": "31.8 kJ/mol, 12% of their mean size"}, "entropy_at_298_K_and_1_bar_J_per_mol_K": 238, "zero_point_change_kJ_per_mol": -7.3}], "vapour_pressure_over_the_crystal": {"°C": [25, 150, 200, 250], "log10_Pa": {"rev-vdW-DF2": [0.0], "r²SCAN-D4": [-11.6, -1.9, 0.5, 2.5], "r²SCAN+rVV10": [-16.7, -5.5, -2.7, -0.5], "PBE0-D4": [-8.5, 0.3, 2.5, 4.2]}, "K_at_which_it_is_133_Pa_(1_Torr)": {"rev-vdW-DF2": 472, "r²SCAN-D4": 514, "r²SCAN+rVV10": 596, "PBE0-D4": 464, "range": "132 K, 26% of their mean size"}, "share_of_the_molecules_there": {"Ag3(C5H4F3N2)3": {"rev-vdW-DF2": 1.0, "r²SCAN-D4": 1.0, "r²SCAN+rVV10": 1.0, "PBE0-D4": 1.0}, "AgC5F3H4N2 (the monomer)": {"rev-vdW-DF2": 6.6e-15, "r²SCAN-D4": 4.7e-14, "r²SCAN+rVV10": 2.8e-11, "PBE0-D4": 6.3e-15}}}, "parts_of_the_first_static_energy_kJ_per_mol": {"parting_the_rigid_molecules_in_rev-vdW-DF2": 192.1, "their_relaxing_in_the_gas_in_rev-vdW-DF2": -11.3, "the_D4_term_of_r²SCAN-D4": 111.7, "the_D4_term_of_PBE0-D4": 202.8}, "in_rev-vdW-DF2": {"mean_bonds_Å": {"measured": {"Ag–N": 2.078}, "relaxed_crystal": {"Ag–N": 2.07}, "gas": {"Ag–N": 2.055}}, "crystal": {"density_g_per_cm3": 2.527, "short_contacts_between_molecules_Å": {"C···H": 2.66, "N···H": 2.66, "F···H": 2.48, "Ag···Ag": 3.19}, "lowest_optical_modes_at_Γ_cm-1": "24 26 31 34 34 39 41 44 46 48 48 50", "space_group": "P-1", "hall_symbol": "-P 1", "cell_Å_and_degrees": [8.1, 11.158, 12.365, 67.484, 79.071, 84.23], "fractional_sites": "Ag 0.0966 0.1995 0.9373; Ag 0.2239 0.8949 0.1206; Ag 0.4123 0.0406 0.8245; F 0.1228 0.6213 0.6604; F 0.9752 0.4671 0.8062; F 0.9359 0.5212 0.6219; F 0.8307 0.8356 0.4848; F 0.0383 0.7631 0.3793; F 0.0892 0.8918 0.4650; F 0.5655 0.7488 0.7142; F 0.8126 0.7179 0.7702; F 0.6958 0.9145 0.7081; N 0.3388 0.2240 0.7184; N 0.9934 0.1212 0.1140; N 0.4109 0.7963 0.0442; N 0.2108 0.2894 0.7631; N 0.0379 0.0013 0.1892; N 0.4764 0.8519 0.9268; C 0.3030 0.4145 0.5727; C 0.8466 0.0945 0.2935; C 0.5880 0.6491 0.9982; C 0.3962 0.2974 0.6037; C 0.8795 0.1795 0.1751; C 0.4760 0.6737 0.0892; C 0.1886 0.4049 0.6754; C 0.9493 0.9848 0.2980; C 0.5831 0.7633 0.8986; C 0.5373 0.2505 0.5320; C 0.8171 0.3152 0.1160; C 0.4250 0.5874 0.2154; C 0.0569 0.5020 0.6911; C 0.9759 0.8697 0.4053; C 0.6647 0.7870 0.7742; H 0.3150 0.4944 0.4872; H 0.7631 0.1111 0.3665; H 0.6609 0.5604 0.0034; H 0.5176 0.1503 0.5417; H 0.6584 0.2508 0.5602; H 0.5477 0.3128 0.4377; H 0.7748 0.3281 0.0325; H 0.9181 0.3841 0.0949; H 0.7117 0.3403 0.1747; H 0.5355 0.5507 0.2600; H 0.3578 0.5032 0.2224; H 0.3405 0.6407 0.2637"}, "gas": {"Ag3(C5H4F3N2)3": {"search": "The learned potential OrbMol-v2 relaxed 16 shaken starts, with any groups turned, and no other isomer tried. DFT relaxed the shape that it has in the crystal's start, and the potential's lowest. They ended within 0.3 kJ/mol.", "ligand_atoms_at_bonding_distance": "Ag has 2 N (×3)", "dipole_D": 0.04, "symmetry_within_0.3_Å_with_its_nearly_free_rotors_taken_as_round": {"symmetry_number": 3}, "lowest_modes_cm-1": "11 13 14 17 18 19 31 32 34 35 36 38", "structure_Å": "Ag 0.565 1.109 1.538; Ag 0.944 -1.701 -0.399; Ag -1.495 0.588 -1.146; F -1.041 5.376 3.218; F 0.793 4.308 2.628; F -0.671 3.325 3.926; F 4.572 -3.995 1.867; F 2.523 -4.322 1.128; F 3.982 -3.281 -0.131; F -4.047 -0.572 -3.101; F -3.531 -1.345 -5.097; F -2.642 0.533 -4.367; N -1.739 2.257 0.024; N 2.019 -0.268 1.995; N -0.277 -1.997 -2.026; N -0.901 2.476 1.076; N 2.154 -1.392 1.236; N -1.245 -1.083 -2.317; C -2.353 4.191 0.962; C 3.676 -1.472 2.891; C -1.337 -2.720 -3.857; C -2.622 3.280 -0.066; C 2.926 -0.296 3.000; C -0.312 -2.993 -2.943; C -1.268 3.643 1.646; C 3.154 -2.123 1.774; C -1.888 -1.516 -3.422; C -3.648 3.331 -1.146; C 2.998 0.794 4.017; C 0.656 -4.127 -2.899; C -0.556 4.161 2.843; C 3.557 -3.418 1.168; C -3.016 -0.736 -3.995; H -2.870 5.118 1.183; H 4.486 -1.808 3.529; H -1.640 -3.313 -4.713; H -3.933 2.318 -1.467; H -3.269 3.866 -2.032; H -4.552 3.852 -0.801; H 2.339 0.583 4.875; H 2.684 1.756 3.585; H 4.022 0.902 4.399; H 0.972 -4.335 -1.866; H 1.561 -3.902 -3.485; H 0.206 -5.039 -3.314"}, "AgC5F3H4N2 (the monomer)": {"search": "The learned potential OrbMol-v2 relaxed 24 shaken starts, with its groups turned and its ligands swung about the metal. DFT relaxed the shape that it has in the crystal's start, and the potential's lowest. They ended within 0.3 kJ/mol. The potential then pulled loose donor atoms onto the metal, and searched again if that helped. DFT relaxed the result, which lowered it by 1.4 kJ/mol.", "net_unpaired_electrons": 0, "ligand_atoms_at_bonding_distance": "Ag has 1 N", "dipole_D": 3.92, "symmetry_within_0.3_Å": {"symmetry_number": 1, "is_chiral": true}, "lowest_modes_cm-1": "13 54 62 68 112 154 223 250 327 354 380 427", "structure_Å": "Ag -0.725 -0.690 1.524; F 1.316 -1.706 -0.602; F 2.408 -0.462 -2.063; F 2.507 -0.003 0.086; N -0.507 0.498 -0.143; N -1.449 1.401 -0.482; C 0.176 1.403 -2.063; C -1.048 1.961 -1.642; C 0.482 0.471 -1.079; C -1.872 3.021 -2.298; C 1.661 -0.405 -0.928; H 0.760 1.638 -2.948; H -2.784 3.198 -1.713; H -2.166 2.728 -3.319; H -1.320 3.971 -2.375"}}}, "doubts": ["Some of these results are doubtful; see the notes after them."], "notes_on_the_results": {"doubts": ["Free Ag3(C5H4F3N2)3 has 3 modes under 15 cm⁻¹ in size. Unless it's only a group's turning, such a mode swings too far in the harmonic model, and each may overstate the pressure two to four times."]}, "run_times": ["r²SCAN single point on a molecule, to choose its spin, in VASP, 3 runs (15 to 45 atoms): 55 to 147 s each on 16 vCPUs (AMD EPYC, Intel Xeon).", "rev-vdW-DF2 relaxation of a crystal and its cell in VASP (90 atoms): 2,680 s on 16 vCPUs (AMD EPYC).", "rev-vdW-DF2 force constants of a crystal by finite differences in VASP, 8 runs (180 atoms): 4,607 to 6,508 s each on 16 vCPUs (AMD EPYC, Intel Xeon).", "phonons and free energies from the force constants, in Phonopy (90 atoms): 4 s on 4 vCPUs (AMD EPYC).", "single points on a crystal, up to r²SCAN+rVV10, in VASP (90 atoms): 555 s on 16 vCPUs (Intel Xeon).", "single points on a crystal, up to PBE0, in VASP (90 atoms): 8,292 s on 32 vCPUs (AMD EPYC).", "rev-vdW-DF2 single point on a molecule in its crystal's shape, in VASP (45 atoms): 277 s on 16 vCPUs (AMD EPYC).", "a search of a molecule's shapes, with the learned potential OrbMol-v2, 3 runs (15 to 45 atoms): 28 to 76 s each on 8 vCPUs (AMD EPYC, Intel Xeon).", "rev-vdW-DF2 relaxation of a molecule in VASP, 5 runs (15 to 45 atoms): 429 to 3,636 s each on 16 vCPUs (AMD EPYC, Intel Xeon).", "rev-vdW-DF2 force constants of a molecule by finite differences in VASP, 9 runs (15 to 45 atoms): 1,242 to 4,395 s each on 16 vCPUs (AMD EPYC, Intel Xeon).", "single points on a molecule, up to r²SCAN+rVV10, in VASP, 2 runs (15 to 45 atoms): 197 to 619 s each on 16 vCPUs (Intel Xeon).", "single points on a molecule, up to PBE0, in VASP, 2 runs (15 to 45 atoms): 104 to 1,565 s each on 16 vCPUs (Intel Xeon)."]}